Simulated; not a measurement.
{"formula": "Co2PdTe6", "space_group": "P-31m", "property": "Bader charges", "method": {"name": "r²SCAN+rVV10, with Bader's analysis of the density", "program": "our DFT code", "known_error": "In our tests on over 100 crystals, our DFT code's and VASP's mean charges of an element differed by 0.01 e in the median, and by about 0.3 e at most, in perchlorates, where our DFT code's match a calculation with all the electrons."}, "notes": ["A Bader charge is not an oxidation state: in a salt it's usually smaller, and in an alloy it also counts how the atoms share the space.", "Our own script averages the atoms' charges, and gives any maximum of the density on a bond between two like atoms of a non-metal or metalloid to those atoms.", "Electrons between the atoms, as in an electride, count as an atom's unless the density has a maximum there.", "The values leave out spin–orbit coupling."], "structure": {"cell": {"a": 6.702, "c": 5.344}, "sites": [["Co", "2c", "1/3", "2/3", 0], ["Pd", "1a", 0, 0, 0], ["Te", "6k", 0.3501, 0, 0.2464]], "relaxed_in": "r²SCAN+rVV10", "starting_structure": "a calculated one from the Alexandria database"}, "values": {"mean_charges_e": {"Co": 0.12, "Pd": -0.2, "Te": -0.01}, "mean_basin_volumes_Å3": {"Co": 12.2, "Pd": 18.2, "Te": 27.6}}, "ground_state": {"method": "r²SCAN+rVV10", "program": "our DFT code", "energy_above_hull_meV_per_atom": 7, "magnetic_order": "none"}, "repeats": [{"of": "Bader's analysis", "report": ["The program critic2 divided VASP's r²SCAN+rVV10 density of our DFT code's structure among the atoms by Bader's method.", "Bader charges, in e, as each element's mean: Co +0.12, Pd −0.22 and Te +0.00."]}], "run_times": {"this_property": ["Our DFT code, r²SCAN+rVV10 single point with Bader charges (9 atoms, 576 k-points): 15 s on 16 vCPUs (AMD EPYC)."]}}